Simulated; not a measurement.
{"material": "amorphous In₈₃Sn₁₇ oxide", "family": "amorphous oxide semiconductors", "design": {"base": "In", "second": "Sn", "second_percent": 17, "third": null, "third_percent": 0, "fourth": null, "fourth_percent": 0}, "nominal_atomic_percent": {"In": 32.11, "O": 61.32, "Sn": 6.58}, "method": "One cell of this glass, which learned potentials quenched from the melt and DFT then relaxed. One cell's values scatter about the glass's. Springs kept the hot anions from pairing. So fast a quench leaves more disorder than a real glass has, and the composition may really crystallise or unmix. VASP then calculated the cells in r²SCAN+rVV10 at one k-point, without spin. A cell counts as relaxed if no force is over 0.15 eV/Å. A learned potential proposes how the ions follow a strain or a field, and directions in which it slides are pinned. That can leave one cell's modulus a fifth too high. The moduli are Voigt's averages, an upper bound. Neighbours are counted within 1.32 times the cation's usual distance to its three nearest anions, and their means are over the cations. The mean bond length averages each kind of bond's median. The formation energy is from the elements' crystals and molecules, whose runs had their own cutoff and k-meshes, with no correction. The electrons' responses are plain r²SCAN's. ε∞ is from our DFT code, by perturbation theory on a 3×3×3 mesh, with the cells as VASP had relaxed them. The ions' part of κ is VASP's, with Born charges from a finite field at one k-point. The spectrum is VASP's, of independent electrons on a 3×3×3 mesh, with the empty bands raised by HSE06's shift. Tauc's line is fitted where α is 30,000 to 200,000 per cm, and no gap is given where it ends well below the cells' lowest transitions. The index is at 633 nm, from our DFT code's ε∞, with that spectrum's dispersion.", "check_against_measurements": {"summary": "Against measurements on dense films and bulk glasses of oxides and oxynitrides, this method's mean error, and its root-mean-square error in a change, were: density 1% low and 5% (45 cases); Young's modulus 18% low and 21% (29 cases); index 1% high and 3% (34 cases); dielectric constant κ 3% low and 37% (76 cases); Tauc gap 13% low and 23% (31 cases, and 1 with no value). Over amorphous materials of all sorts, they were 1% high and 2% for 50 bond lengths, and 1% high and 13% for 53 coordination numbers. No formation energy or thermal conductivity was compared. Those cases had ε∞ from VASP's finite field at one k-point, so the index and κ with our DFT code's ε∞ haven't been compared with measurements.", "properties": {"density": {"bar": "met", "least_change_taken_as_resolved": "12%"}, "Young's modulus": {"bar": "missed, with an error in a change of 21% (23% among films), against a bar of 11% and 64% for predicting no change", "least_change_taken_as_resolved": "26%"}, "refractive index": {"bar": "missed, with an error in a change of 4.1% among films, against a bar of 3.5% and 19% for predicting no change", "least_change_taken_as_resolved": "7%"}, "dielectric constant κ": {"bar": "missed, with an error in a change of 37% (45% among films), against a bar of 15% and 90% for predicting no change", "least_change_taken_as_resolved": "57%"}, "mean bond length": {"bar": "missed, with an error in a change of 2.7% among films, against a bar of 2% and 22% for predicting no change", "least_change_taken_as_resolved": "4%"}, "mean coordination number": {"bar": "missed, with an error in a change of 13% (15% among films), against a bar of 10% and 69% for predicting no change", "least_change_taken_as_resolved": "17%"}}}, "atoms_in_the_cell": {"In": 32, "O": 62, "Sn": 7}, "density_g_per_cm3": 6.729, "youngs_modulus_gpa": 97.714, "mean_coordination": 5.667, "mean_bond_length_angstrom": 2.134, "formation_energy_ev_per_atom": -1.765, "static_dielectric_constant": 16.396, "refractive_index": 2.183, "bulk_modulus_gpa": 104.75, "shear_modulus_gpa": 36.338, "electronic_dielectric_constant": 4.444, "hse06_gap_between_levels_at_gamma_ev": 2.078, "failures": [], "structure_from_the_learned_potential": {"cubic_cell_side_angstrom": 11.084, "positions_angstrom": {"In": [[4.663, 9.673, 2.569], [2.556, 2.373, 2.104], [5.879, 5.54, 8.33], [8.68, 10.341, 2.747], [0.056, 8.016, 9.548], [6.368, 3.082, 5.55], [0.945, 2.476, 10.437], [0.534, 10.688, 1.196], [8.816, 7.142, 4.576], [5.188, 9.064, 8.258], [4.495, 4.936, 2.824], [2.163, 10.649, 8.783], [8.876, 4.716, 6.646], [3.298, 4.726, 5.788], [5.905, 1.819, 2.367], [3.708, 1.377, 4.845], [0.449, 2.555, 6.924], [5.507, 7.641, 5.178], [8.722, 1.597, 7.591], [0.437, 4.694, 3.801], [6.004, 0.985, 9.054], [3.437, 2.633, 8.278], [0.996, 5.469, 0.771], [2.896, 8.493, 0.059], [11.017, 10.253, 5.369], [0.459, 7.105, 6.201], [9.311, 4.974, 9.796], [2.392, 5.493, 9.008], [6.124, 7.068, 11.03], [8.264, 8.035, 7.606], [9.667, 1.773, 4.277], [8.173, 9.887, 10.584]], "O": [[8.133, 1.199, 9.653], [0.308, 4.43, 10.115], [4.334, 2.836, 6.284], [3.437, 9.027, 9.257], [6.3, 9.325, 3.914], [1.802, 5.977, 4.802], [7.331, 6.803, 5.882], [8.407, 11.059, 4.69], [8.649, 5.968, 2.707], [1.958, 1.093, 0.671], [4.177, 0.62, 2.595], [1.369, 1.534, 8.581], [9.854, 9.531, 0.935], [0.925, 3.762, 1.978], [9.076, 3.94, 0.529], [1.095, 9.696, 10.358], [3.683, 8.45, 3.981], [5.373, 2.958, 9.224], [10.474, 1.243, 0.189], [5.968, 1.345, 4.398], [6.298, 10.158, 9.718], [3.196, 3.254, 3.888], [4.775, 8.443, 0.944], [7.098, 5.086, 10.045], [8.496, 2.892, 5.6], [1.4, 9.7, 7.063], [2.839, 3.643, 10.06], [9.372, 9.073, 9.058], [4.553, 5.824, 10.227], [4.328, 3.29, 1.418], [4.52, 10.74, 5.775], [6.804, 1.087, 7.038], [7.611, 0.224, 1.244], [3.988, 0.617, 8.496], [9.212, 6.186, 8.09], [1.17, 8.541, 4.751], [6.898, 4.314, 7.089], [7.708, 8.129, 0.699], [1.985, 9.113, 1.886], [10.179, 5.662, 5.249], [6.75, 9.305, 6.789], [9.383, 8.497, 3.246], [0.221, 6.613, 2.458], [1.932, 3.927, 7.236], [1.793, 6.86, 10.56], [2.875, 6.085, 2.071], [4.782, 5.743, 4.689], [6.471, 7.495, 8.846], [6.331, 3.762, 3.448], [6.072, 5.409, 1.395], [10.329, 0.861, 6.448], [0.24, 2.931, 4.838], [8.598, 2.453, 2.567], [10.636, 0.081, 3.272], [6.742, 2.763, 0.714], [2.02, 0.125, 4.903], [10.177, 6.665, 10.957], [9.851, 8.448, 6.08], [4.096, 8.184, 6.621], [9.813, 3.333, 8.044], [0.983, 6.824, 8.098], [3.966, 5.482, 7.614]], "Sn": [[8.651, 1.913, 0.474], [6.559, 10.779, 5.459], [2.892, 9.513, 5.679], [7.736, 4.327, 2.058], [1.997, 7.508, 3.187], [5.309, 4.062, 10.885], [9.474, 7.508, 1.514]]}}, "structure_relaxed_by_dft": {"cubic_cell_side_angstrom": 11.07, "positions_angstrom": {"In": [[4.668, 9.663, 2.581], [2.569, 2.365, 2.078], [5.876, 5.56, 8.286], [8.671, 10.324, 2.76], [0.059, 7.998, 9.519], [6.364, 3.062, 5.541], [0.944, 2.478, 10.422], [0.537, 10.67, 1.196], [8.764, 7.134, 4.578], [5.181, 9.09, 8.273], [4.486, 4.927, 2.796], [2.159, 10.628, 8.804], [8.881, 4.697, 6.638], [3.288, 4.7, 5.752], [5.925, 1.782, 2.344], [3.703, 1.369, 4.815], [0.46, 2.536, 6.912], [5.459, 7.626, 5.17], [8.716, 1.591, 7.588], [0.408, 4.684, 3.779], [6.007, 0.993, 9.049], [3.44, 2.615, 8.25], [0.991, 5.459, 0.756], [2.894, 8.446, 0.081], [10.977, 10.225, 5.375], [0.442, 7.077, 6.183], [9.297, 4.968, 9.774], [2.395, 5.481, 8.979], [6.114, 7.067, 11.014], [8.252, 8.035, 7.605], [9.663, 1.767, 4.27], [8.166, 9.884, 10.583]], "O": [[8.139, 1.19, 9.649], [0.304, 4.424, 10.089], [4.329, 2.818, 6.257], [3.439, 9.014, 9.28], [6.31, 9.302, 3.922], [1.789, 5.959, 4.78], [7.28, 6.835, 5.903], [8.423, 11.03, 4.715], [8.631, 5.962, 2.715], [1.969, 1.078, 0.645], [4.157, 0.625, 2.595], [1.374, 1.525, 8.575], [9.832, 9.527, 0.942], [0.939, 3.75, 1.963], [9.064, 3.953, 0.531], [1.083, 9.671, 10.361], [3.672, 8.447, 3.987], [5.366, 2.956, 9.194], [10.467, 1.248, 0.205], [5.984, 1.326, 4.376], [6.274, 10.167, 9.769], [3.195, 3.261, 3.869], [4.777, 8.429, 0.963], [7.091, 5.073, 10.002], [8.492, 2.887, 5.585], [1.388, 9.679, 7.086], [2.839, 3.634, 10.033], [9.355, 9.056, 9.064], [4.541, 5.825, 10.2], [4.32, 3.288, 1.386], [4.519, 10.718, 5.739], [6.79, 1.12, 7.026], [7.576, 0.241, 1.284], [3.997, 0.593, 8.474], [9.22, 6.188, 8.065], [1.162, 8.532, 4.758], [6.894, 4.325, 7.053], [7.704, 8.112, 0.705], [1.967, 9.092, 1.894], [10.145, 5.653, 5.22], [6.77, 9.366, 6.856], [9.374, 8.481, 3.257], [0.218, 6.601, 2.449], [1.932, 3.915, 7.21], [1.781, 6.842, 10.528], [2.877, 6.099, 2.048], [4.762, 5.739, 4.66], [6.466, 7.507, 8.847], [6.313, 3.744, 3.43], [6.076, 5.406, 1.379], [10.323, 0.849, 6.459], [0.242, 2.934, 4.831], [8.605, 2.466, 2.565], [10.636, 0.078, 3.267], [6.734, 2.755, 0.692], [2.0, 0.144, 4.936], [10.158, 6.656, 10.941], [9.824, 8.429, 6.074], [4.091, 8.192, 6.639], [9.809, 3.324, 8.04], [1.0, 6.813, 8.07], [3.963, 5.461, 7.575]], "Sn": [[8.647, 1.922, 0.479], [6.562, 10.766, 5.465], [2.874, 9.509, 5.695], [7.724, 4.325, 2.059], [1.989, 7.495, 3.194], [5.31, 4.062, 10.851], [9.468, 7.501, 1.518]]}}, "run_times": ["r²SCAN response to a field in our DFT code, 3 runs (98 to 101 atoms): 30 to 31 s each on one H100."]}